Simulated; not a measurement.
{"material": "amorphous SiO₂/largely crystalline HfO₂ with an oxide layer of 50% Ba and 50% Mg", "family": "dipole layers between amorphous silica and largely crystalline hafnia", "design": {"dopant": "Ba", "codopant": "Mg", "share": 50}, "added_cations_1e14_per_cm2": {"Ba": 3.63, "Mg": 3.63}, "method": "Learned potentials made this structure. NEP89 quenched the two films, and PET-MAD relaxed them, and then, with every mass set to 25 u, melted the middle of the stack at 5000 K, held it at 3200 K for 4.5 ps, cooled it to 1400 K in 9 ps and then to 100 K, and relaxed it. r²SCAN at 500 eV (PAW, Γ point, dipole correction) then relaxed it for up to 12 steps, towards 0.12 eV/Å. Atoms tagged 0 stayed where the potentials put them, and those tagged 2 moved as one body. The undoped stacks' and crystalline oxides' values were calculated beforehand in the DFT code, with the same PAW files. A threshold shift is the vacuum step of a blank, which is the same stack with a layer of HfO₂, less this stack's.", "check_against_measurements": "This method missed its check: for six elements, differences between mean shifts were 0.32 V off, where 0.25 was allowed and predicting no change gives 0.44. That supports a large change's direction, and not its size. The other quantities are unchecked. No measured shift was compared for Ba.", "limits": "There is no silicon channel, gate metal or fixed charge, and the layer was put at the interface by hand. The potentials have no explicit long-range electrostatics. PET-MAD's energies favour large dipoles more than r²SCAN's do, so it probably exaggerates differences between layers. The slab's free faces can set its gap. The melt's height is fixed by an assumed volume for each oxide, which the added thickness mostly repeats.", "note": "This is one small glass. Its step scatters from glass to glass by 0.6 to 1.2 V, depending on the layer, so only the mean of many is a prediction. A state's shares are as the DFT code divides it among the atoms, and another division would give other shares.", "zero_of_the_shifts": "The blank only adds HfO₂ to HfO₂, which should shift nothing, yet its vacuum step lies 0.26 ± 0.05 V from that of the stack with no layer, for an unknown cause. So the zero of these shifts is unsure by about that much, and those from the blank were mostly more negative than the measured ones.", "threshold_shift_of_all_cells_V": {"mean": -0.983, "standard_error": 0.074, "cells": 128, "mean_from_the_stack_with_no_layer": -0.718}, "r2SCAN": {"vacuum_step_hafnia_less_silica_eV": -0.301, "slab_gap_eV": 3.977, "highest_filled_state_shares": {"O": 0.93, "Si": 0.02, "Hf": 0.03, "Mg": 0.01, "Ba": 0.01}, "lowest_empty_state_shares": {"O": 0.41, "Si": 0.01, "Hf": 0.49, "Mg": 0.03, "Ba": 0.05}, "threshold_shift_V": -0.473, "largest_force_left_eV_per_angstrom": 0.088, "dopants": {"Ba": {"effective_coordination_number": 6.57, "oxygen_bond_angstrom": 2.791, "share_of_its_oxygens_on_Si": 0.62, "share_of_its_oxygens_on_Hf": 0.54}, "Mg": {"effective_coordination_number": 4.47, "oxygen_bond_angstrom": 2.055, "share_of_its_oxygens_on_Si": 0.56, "share_of_its_oxygens_on_Hf": 0.44}}, "Si_O_Si_bridges": 42, "oxygens_on_one_Si": 12, "O_O_bonds": 0}, "structure_from_the_learned_potentials": {"cell_angstrom": [10.5, 10.5, 29.0], "elements": "O O O O O O Si O O O O Si O Si O O O O O O Si Si O O O Si O O Si Si O O Si O O O Si Si O O O Si O Si O Si O O O O O Si Si Si O O Si Si O Si O Si O Si O O O Si O O O Si O O O Hf O O O Hf Hf Hf O O O Hf Hf O O O O O O O O O O O Hf O O Hf O Hf O Hf O O Hf Hf O O Hf O O Hf Hf Hf O O O O O Hf Hf Hf O O O O O O Hf O O O Hf Hf O O Hf Hf O O Mg O O O O Ba Mg Ba O O Ba O Mg Ba Mg O", "tags": "1000110101101101010001000110101111010011010010111001100011011011001000101211222212112122121222211111122121122121211221122221211112122112111222121111111111111111", "positions_angstrom": [[8.889, 6.563, 12.722], [0.661, 9.747, 8.252], [6.392, 0.08, 5.987], [7.056, 6.276, 7.877], [9.432, 1.171, 11.898], [6.582, 4.351, 9.737], [3.548, 4.322, 8.499], [9.554, 9.064, 12.262], [1.014, 5.761, 5.629], [1.789, 9.196, 10.702], [5.842, 9.1, 13.337], [2.032, 4.522, 5.928], [4.415, 7.792, 11.179], [7.258, 9.324, 9.916], [0.21, 8.219, 6.134], [8.807, 2.247, 9.599], [8.786, 9.761, 6.977], [3.713, 5.366, 9.788], [6.623, 9.384, 8.402], [3.448, 2.837, 9.146], [7.683, 5.137, 8.808], [5.038, 9.147, 11.944], [4.848, 4.446, 7.53], [6.923, 8.059, 6.052], [3.56, 4.6, 5.276], [10.462, 5.93, 9.606], [3.196, 4.669, 14.748], [0.083, 6.417, 8.041], [1.558, 10.217, 9.506], [8.781, 2.547, 8.002], [7.817, 7.949, 10.587], [2.988, 5.586, 12.215], [2.26, 9.438, 12.282], [3.767, 10.183, 12.121], [0.452, 0.403, 5.874], [1.841, 3.386, 12.732], [10.4, 6.648, 6.431], [6.131, 1.59, 6.555], [0.897, 4.743, 10.135], [7.131, 3.811, 12.415], [1.228, 3.154, 5.479], [2.189, 4.766, 13.476], [7.602, 1.926, 7.114], [0.953, 1.858, 6.44], [10.425, 7.227, 10.61], [5.069, 4.354, 5.923], [8.858, 5.521, 9.859], [6.057, 9.862, 10.861], [4.728, 3.177, 11.44], [2.431, 1.623, 7.05], [10.278, 2.245, 7.494], [10.055, 10.479, 12.895], [9.509, 0.966, 10.302], [3.51, 1.493, 8.242], [5.62, 2.829, 5.603], [5.017, 1.381, 7.708], [6.039, 4.09, 11.28], [4.363, 3.962, 15.744], [8.871, 6.285, 5.944], [4.099, 6.215, 11.223], [0.61, 0.967, 10.002], [7.275, 6.494, 6.286], [5.535, 5.64, 11.764], [9.15, 7.661, 11.541], [2.263, 4.556, 7.54], [8.531, 4.134, 7.87], [8.609, 10.234, 9.826], [10.399, 9.663, 6.807], [6.222, 5.468, 5.531], [3.064, 0.186, 9.051], [9.373, 0.329, 14.27], [7.186, 9.444, 6.866], [2.825, 9.744, 18.243], [3.981, 10.286, 23.711], [4.13, 6.963, 19.884], [0.455, 5.635, 18.136], [9.217, 2.639, 21.71], [7.477, 7.846, 23.666], [7.483, 10.288, 23.714], [5.728, 3.887, 23.294], [9.465, 9.618, 15.866], [7.48, 1.228, 22.189], [7.445, 9.26, 19.878], [7.411, 1.343, 20.117], [3.979, 2.593, 23.661], [6.269, 8.684, 15.381], [3.983, 6.473, 22.188], [9.23, 0.109, 21.9], [1.866, 4.406, 18.728], [3.978, 5.036, 23.719], [4.51, 4.894, 17.034], [2.223, 2.633, 21.709], [0.484, 5.032, 23.724], [9.225, 7.887, 21.708], [5.732, 0.11, 21.897], [4.235, 3.896, 19.608], [4.558, 9.917, 15.74], [6.107, 8.372, 17.644], [2.482, 2.79, 19.645], [7.479, 6.645, 19.894], [9.706, 4.116, 18.531], [5.733, 9.138, 23.286], [5.726, 2.636, 21.706], [9.032, 2.604, 19.498], [7.478, 5.037, 23.723], [0.94, 0.275, 18.409], [2.319, 1.737, 17.955], [0.474, 2.59, 23.664], [9.227, 3.887, 23.298], [5.974, 7.852, 19.569], [5.732, 5.357, 21.904], [0.332, 8.313, 15.07], [7.48, 6.476, 22.194], [0.607, 10.46, 16.561], [5.679, 1.007, 18.116], [2.234, 9.135, 23.286], [0.484, 6.47, 22.191], [9.836, 6.772, 14.636], [5.706, 6.853, 15.023], [2.239, 7.882, 21.702], [7.473, 2.594, 23.666], [3.987, 7.843, 23.659], [9.232, 5.36, 21.911], [7.479, 10.428, 18.208], [3.98, 1.224, 22.186], [5.684, 2.514, 19.621], [0.04, 6.601, 19.861], [8.232, 7.963, 15.172], [0.549, 1.734, 19.998], [0.489, 7.841, 23.658], [7.467, 10.303, 16.175], [2.232, 5.355, 21.901], [9.231, 9.139, 23.291], [8.996, 8.858, 17.807], [9.198, 1.022, 18.239], [0.482, 10.282, 23.717], [9.312, 8.218, 19.666], [3.941, 0.626, 17.188], [3.949, 1.379, 20.131], [2.228, 0.107, 21.898], [0.479, 1.222, 22.191], [2.23, 3.886, 23.294], [2.078, 6.853, 17.934], [5.733, 7.885, 21.702], [3.525, 5.501, 18.59], [0.522, 9.248, 19.685], [7.211, 3.539, 18.904], [4.076, 2.35, 15.951], [9.852, 5.879, 16.411], [7.226, 5.372, 17.186], [2.74, 3.681, 11.052], [5.375, 1.62, 13.627], [1.174, 0.045, 12.836], [0.829, 5.526, 13.888], [9.723, 3.922, 12.101], [5.759, 3.978, 14.891], [6.124, 5.473, 13.719], [2.889, 7.74, 15.602], [2.331, 8.154, 19.463], [2.438, 8.172, 13.167]]}, "structure_after_r2SCAN": {"cell_angstrom": [10.5, 10.5, 29.0], "elements": "O O O O O O Si O O O O Si O Si O O O O O O Si Si O O O Si O O Si Si O O Si O O O Si Si O O O Si O Si O Si O O O O O Si Si Si O O Si Si O Si O Si O Si O O O Si O O O Si O O O Hf O O O Hf Hf Hf O O O Hf Hf O O O O O O O O O O O Hf O O Hf O Hf O Hf O O Hf Hf O O Hf O O Hf Hf Hf O O O O O Hf Hf Hf O O O O O O Hf O O O Hf Hf O O Hf Hf O O Mg O O O O Ba Mg Ba O O Ba O Mg Ba Mg O", "tags": "1000110101101101010001000110101111010011010010111001100011011011001000101211222212112122121222211111122121122121211221122221211112122112111222121111111111111111", "positions_angstrom": [[8.804, 6.56, 12.635], [0.661, 9.747, 8.252], [6.392, 0.08, 5.987], [7.056, 6.276, 7.877], [9.409, 1.184, 11.876], [6.58, 4.352, 9.737], [3.548, 4.322, 8.499], [9.493, 9.073, 12.214], [1.014, 5.761, 5.629], [1.739, 9.204, 10.692], [5.748, 9.107, 13.29], [2.032, 4.522, 5.928], [4.378, 7.807, 11.116], [7.236, 9.352, 9.913], [0.21, 8.219, 6.134], [8.799, 2.261, 9.596], [8.786, 9.761, 6.977], [3.695, 5.375, 9.766], [6.623, 9.384, 8.402], [3.448, 2.837, 9.146], [7.683, 5.137, 8.808], [4.967, 9.171, 11.891], [4.848, 4.446, 7.53], [6.923, 8.059, 6.052], [3.56, 4.6, 5.276], [10.452, 5.943, 9.604], [3.082, 4.709, 14.71], [0.083, 6.417, 8.041], [1.548, 10.233, 9.503], [8.781, 2.547, 8.002], [7.776, 7.954, 10.534], [2.948, 5.599, 12.186], [2.208, 9.454, 12.267], [3.7, 10.211, 12.068], [0.452, 0.403, 5.874], [1.773, 3.414, 12.698], [10.4, 6.648, 6.431], [6.131, 1.59, 6.555], [0.885, 4.763, 10.129], [7.096, 3.844, 12.431], [1.228, 3.154, 5.479], [2.101, 4.806, 13.427], [7.602, 1.926, 7.114], [0.953, 1.858, 6.44], [10.393, 7.261, 10.573], [5.069, 4.354, 5.923], [8.851, 5.53, 9.854], [6.024, 9.888, 10.842], [4.721, 3.172, 11.432], [2.431, 1.623, 7.05], [10.278, 2.245, 7.494], [9.987, 10.475, 12.874], [9.501, 0.975, 10.287], [3.51, 1.493, 8.242], [5.62, 2.829, 5.603], [5.017, 1.381, 7.708], [6.018, 4.098, 11.276], [4.221, 3.966, 15.694], [8.871, 6.285, 5.944], [4.058, 6.229, 11.2], [0.602, 0.99, 9.981], [7.275, 6.494, 6.286], [5.491, 5.646, 11.738], [9.103, 7.671, 11.488], [2.263, 4.556, 7.54], [8.531, 4.134, 7.87], [8.592, 10.251, 9.812], [10.399, 9.663, 6.807], [6.222, 5.468, 5.531], [3.064, 0.186, 9.051], [9.228, 0.329, 14.207], [7.186, 9.444, 6.866], [2.568, 9.726, 18.131], [3.692, 10.29, 23.589], [3.856, 6.967, 19.775], [0.208, 5.62, 18.042], [8.928, 2.643, 21.588], [7.188, 7.85, 23.544], [7.194, 10.292, 23.592], [5.439, 3.891, 23.172], [9.238, 9.578, 15.778], [7.191, 1.232, 22.067], [7.172, 9.27, 19.764], [7.13, 1.336, 19.992], [3.689, 2.597, 23.539], [6.06, 8.655, 15.327], [3.694, 6.477, 22.066], [8.941, 0.113, 21.778], [1.612, 4.368, 18.544], [3.688, 5.04, 23.597], [4.345, 4.891, 16.99], [1.934, 2.637, 21.586], [0.194, 5.037, 23.601], [8.936, 7.891, 21.586], [5.443, 0.114, 21.774], [3.945, 3.88, 19.521], [4.337, 9.913, 15.637], [5.856, 8.364, 17.528], [2.199, 2.777, 19.525], [7.181, 6.647, 19.769], [9.402, 4.181, 18.531], [5.444, 9.142, 23.164], [5.437, 2.64, 21.584], [8.748, 2.596, 19.386], [7.189, 5.042, 23.601], [0.683, 0.268, 18.3], [2.048, 1.725, 17.828], [0.184, 2.595, 23.542], [8.938, 3.892, 23.176], [5.696, 7.869, 19.464], [5.443, 5.361, 21.782], [0.141, 8.306, 14.965], [7.191, 6.48, 22.072], [0.376, 10.422, 16.46], [5.404, 0.975, 17.999], [1.945, 9.139, 23.164], [0.195, 6.474, 22.069], [9.671, 6.752, 14.553], [5.503, 6.834, 14.959], [1.95, 7.886, 21.58], [7.184, 2.598, 23.544], [3.698, 7.848, 23.537], [8.942, 5.365, 21.789], [7.216, 10.447, 18.102], [3.691, 1.228, 22.064], [5.398, 2.505, 19.498], [-0.231, 6.614, 19.749], [8.039, 7.912, 15.1], [0.266, 1.731, 19.872], [0.199, 7.845, 23.536], [7.237, 10.315, 16.045], [1.942, 5.359, 21.779], [8.942, 9.143, 23.169], [8.732, 8.862, 17.704], [8.931, 1.035, 18.1], [0.192, 10.286, 23.595], [9.05, 8.23, 19.567], [3.674, 0.614, 17.07], [3.665, 1.362, 19.994], [1.939, 0.111, 21.775], [0.19, 1.227, 22.069], [1.94, 3.89, 23.172], [1.814, 6.854, 17.856], [5.444, 7.889, 21.58], [3.27, 5.486, 18.497], [0.245, 9.263, 19.594], [6.927, 3.467, 18.708], [3.902, 2.362, 15.881], [9.651, 5.811, 16.291], [7.044, 5.405, 17.137], [2.755, 3.649, 11.067], [5.437, 1.582, 13.713], [1.107, 0.035, 12.841], [0.741, 5.575, 13.817], [9.689, 3.93, 12.092], [5.638, 3.964, 14.871], [6.028, 5.454, 13.698], [2.684, 7.738, 15.59], [2.06, 8.155, 19.374], [2.418, 8.18, 13.13]]}, "run_times": ["melt and quench of 2 cells with the learned potential PET-MAD, 64 runs (160 atoms): 2,010 to 4,848 s each on 4 vCPUs (AMD EPYC, Intel Xeon).", "r²SCAN relaxation, 128 runs (160 atoms): 110 to 1,041 s each on 16 vCPUs (AMD EPYC, Intel Xeon).", "HSE06 single point, 4 runs (160 atoms): 398 to 559 s each on 16 vCPUs (AMD EPYC)."]}